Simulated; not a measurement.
{"formula": "NdRh2B2C", "space_group": "I4/mmm", "property": "surface energy and work function", "of": {"face": "(1 0 1)", "terminations": ["Rh, with B at 0.38 Å beneath it as cut", "Nd, with Rh at 0.90 Å beneath it as cut"]}, "method": {"name": "r²SCAN on a slab", "program": "our DFT code", "known_error": "In our r²SCAN tests, work functions were 0.2 eV too low on average and up to 0.7 (37 faces of 16 crystals), and five elements' mean surface energies within 21% of measurement; compounds' are untested."}, "notes": ["The surface stress is rough: in our test on one face of a metal, it went from 0.8 to 1.9 N/m with the mesh and the thickness.", "The cut breaks 19.0 Nd–Rh (3.21 Å), 9.5 Nd–C (2.72 Å), 9.5 Rh–B (2.20 Å), 9.5 Rh–Rh (2.72 Å) and 4.7 Nd–Nd (3.84 Å) bonds per nm², besides 23.7 Nd–B (3.10 to 3.65 Å) contacts, for the two new faces together.", "The slab's two sides differ, so its energy and stress are their means, and any pair of numbers is in the order of the terminations.", "The slab is bare and stoichiometric. A learned potential (PET-OMat) chose its cut and starting positions, from which r²SCAN relaxed it, with its middle held. A reconstruction may have been missed, and no other thickness was tried.", "The remaining notes are on the crystal's structure and ground state.", "Nd is calculated as trivalent, with its 4f electrons held in the core, so their moment and levels are left out. Its PAW file is pslibrary's, regenerated with an added f projector that was set by agreement with VASP."], "values": {"mean_surface_energy_J_per_m2": 2.21, "work_function_eV": [4.65, 2.75], "mean_tensile_surface_stress_averaged_over_directions_N_per_m": 1.5, "outer_atoms_move_out_from_slab_middle_A": [{"Rh": -0.14}, {"Nd": -0.29}]}, "structure": {"cell": {"a": 3.842, "c": 10.289}, "sites": [["Nd", "2a", 0, 0, 0], ["Rh", "4d", 0, 0.5, 0.25], ["B", "4e", 0, 0, 0.3543], ["C", "2b", 0, 0, 0.5]], "relaxed_in": "r²SCAN", "starting_structure": "a calculated one from the Materials Project", "slab": {"atoms": 24, "thickness_A": 14.4, "surface_cell": {"a": 3.84, "b": 5.82, "gamma": 109.3}}}, "ground_state": {"method": "r²SCAN", "program": "our DFT code", "energy_above_hull_meV_per_atom": 0, "magnetic_order_without_4f_moments": "none"}, "notes_on_the_results": {"notes": ["Another cut of this face gives 2.03 J/m²."]}, "run_times": {"this_property": ["The learned potential PET-OMat, first guess at the structure, which DFT may not use (6 atoms): 11 s on 4 vCPUs (AMD EPYC).", "The learned potential PET-OMat, screening and relaxations of candidate slabs, 3 runs (at most 112 atoms): from 41 s (1 face) to 4.6 min (12 faces) on 16 vCPUs, summing to 6.2 min.", "Our DFT code, r²SCAN relaxation in a fixed cell, 4 runs (cell with vacuum): from 16 s (18 atoms, 100 k-points, 5 steps) to 58 s (48 atoms, 35 k-points, 6 steps) on 16 vCPUs (AMD EPYC), summing to 2.3 min.", "Our DFT code, r²SCAN single point, 5 runs: from 20 s (18 atoms, 225 k-points, cell with vacuum) to 86 s (48 atoms, 80 k-points, cell with vacuum) on 16 vCPUs (AMD EPYC), summing to 4.1 min.", "Our DFT code, r²SCAN single point, 3 runs (6 atoms): from 51 s (2,925 k-points) to 77 s (2,700 k-points) on 4 vCPUs (AMD EPYC), summing to 3.2 min.", "Together these used 3.6 vCPU-hours.", "These runs were for 4 cuts of its faces together."]}}